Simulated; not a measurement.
{"title": "First ligand exchange, on hydroxylated bixbyite In₂O₃(111), with 3.4 bridging OH per nm²: ZrCl₄ binds at O–H and loses Cl as HCl", "sort": "first ligand exchange", "process": "Steps of this sort occur in a precursor's half-cycle of atomic layer deposition. These molecules and this surface are one of many combinations that were calculated for comparison, and need not be a working process.", "equation": "O–H* + ZrCl₄ → O–ZrCl₃* + HCl", "notation": "A star marks what is bound to the surface.", "surface": "hydroxylated bixbyite In₂O₃(111), with 3.4 bridging OH per nm²", "molecules": ["ZrCl₄, zirconium tetrachloride", "HCl, hydrogen chloride"], "series": [{"series": "on several surfaces: ZrCl₄ binds at X–H and loses Cl as HCl", "what_changes": "the surface", "here": "hydroxylated bixbyite In₂O₃(111), with 3.4 bridging OH per nm²"}, {"series": "on hydroxylated bixbyite In₂O₃(111), with 3.4 bridging OH per nm²: MCl₄ binds at O–H and loses Cl as HCl", "what_changes": "the central atom M", "here": "Zr"}, {"series": "on hydroxylated bixbyite In₂O₃(111), with 3.4 bridging OH per nm²: ZrL₄ binds at O–H and loses L as HL", "what_changes": "the ligand L", "here": "Cl"}], "method": {"slab": "The slab was cut from the bulk crystal, with 3 trilayers, of which the lowest is held. Water was split on it, at places that were sought with the learned potential PET-MAD and ranked in r²SCAN+rVV10. Its back has the same ending, which is held too. The cell has r²SCAN+rVV10's own lattice constants. For this record DFT relaxed all but the 49 held atoms of the slab's 138 (In₄₈H₁₂O₇₈), in a periodic cell of 14.32 by 14.32 Å at 120° (1.78 nm²) that is 27.5 Å high. Any DFT that went into making the slab beforehand, as for its lattice constants, was done in our DFT code, another plane-wave PAW code.", "dft": "Plane-wave PAW DFT in VASP 6.6.1, with a cutoff of 500 eV, the Γ point alone, Gaussian smearing of 0.01 eV and a dipole correction. Each gas is one molecule in a box, at the same cutoff. The PAW datasets are VASP's Cl_h, H_GW, In_d, O_GW_new and Zr_sv_GW, whose projectors are applied in real space on slabs. Structures were converged on r²SCAN+rVV10's own forces, to 0.03 eV/Å unless a doubt says otherwise, by our optimiser, in which a learned potential only chooses the next point. Each energy is then a single point from a fresh start, with its total moment held at a whole number. Where a closed shell on a slab had orbitals that polarise easily, or a narrow gap, a start with opposed moments was tried too, and a triplet if that won, if the gap was narrow or, in r²SCAN+rVV10, if one atom had filled and empty levels close together. A molecule with a small gap was tried at other total moments. Other methods began from r²SCAN+rVV10's moments, and on a slab kept an open shell's total. The lowest state is given, and that search can miss a lower one. The values in HSE06-D3(BJ), rev-vdW-DF2 and RPBE are such single points on r²SCAN+rVV10's structures, and not those methods' own minima or saddles. RPBE has no dispersion term, so can put a state that dispersion binds, as it does a large adsorbed molecule, far too high. Short launches in RPBE start each run, seed its spins, and print the charges of r²SCAN+rVV10's orbitals, which they then hold still. Their energies and forces, of which VASP can warn, aren't used.", "search": "Paths were searched with the potential PET-MAD (PET-MAD-S 1.6, learned from r²SCAN without spin), with D3(BJ) added. From 28 choices of reacting atoms it relaxed 204 poses with the bonds half made, tried to climb from 32 of them to saddles, and drove the bonds from 20 other starts, and found 8 paths, repeats included. The choices were of these sorts: at an OH bonded to two In, with that group's own hydrogen; at an OH bonded to three In, with that group's own hydrogen; at an OH bonded to three In, with the proton of a neighbour, an OH bonded to three In; at an OH bonded to three In, with the proton of a neighbour, an OH bonded to two In; at an OH bonded to two In, with the proton of a neighbour, an OH bonded to three In; at an O atom bonded to three In, with the proton of a neighbour, an OH bonded to two In; at an OH bonded to two In, with that group's own hydrogen, from a start that also touches an O atom bonded to four In; at an OH bonded to three In, with that group's own hydrogen, from a start that also touches an OH bonded to three In; and 2 more. A second learned potential made 154 further searches for saddles and relaxed 200 poses of the adsorbed gas. 5 of the lowest paths were then tried in DFT. The record gives one that runs downhill from the gas if there is one, and otherwise the lowest, preferring those without side reactions. Each saddle has a negative curvature in DFT, and was followed down on both sides. A lower path, or another reaction altogether, may exist. Any barrier between the gas and the path's start wasn't searched for in DFT.", "zero_point_terms": "They are harmonic, from the vibrations of 12 atoms at and around the reacting bonds, with all the others held. Each is for r²SCAN+rVV10's own states, and needn't suit a method whose value is between others. DFT's are from central differences of 0.03 Å, which soften the turning of an X–H, so that a free H₂'s or HF's reads up to about 200i cm⁻¹. "}, "known_errors": ["This sort of step missed our check against measurements. Against 4 measured apparent activation energies, of silanes with silica's OH and of water with Al–CH₃, with zero-point terms added, r²SCAN+rVV10 was off by 0.27 eV on average (31% of their mean size), and too low in 2. On the same structures the error was 0.26 eV (30%) in HSE06-D3(BJ), 0.28 eV (33%) in rev-vdW-DF2, 0.48 eV (56%) in RPBE. Of 5 differences over 0.3 eV between those cases, r²SCAN+rVV10 had the right sign in 3, and was off by 0.45 eV (55%) on average. One reference was measured in supercritical CO₂, and one is our slope through two measured rates. No barrier of a metal precursor, or on a nitride, was checked. As a rough test of energies, one molecule's ligand exchanges in r²SCAN+rVV10 released this share of a whole cycle's measured heat, which includes the film's condensation: 72% for Al₂O₃. These checks, and any counts of repeated searches, are from calculations in our DFT code, another code. On our DFT code's structures for 81 cases, VASP's barriers and energies differed from that code's by a mean 0.016 eV in r²SCAN+rVV10 (1.4% of their mean size), by 0.009 eV or less in HSE06-D3(BJ) and RPBE (under 1%), and by 0.031 eV in rev-vdW-DF2 (3%). In the 38 quickest of 64 cases that were repeated whole, r²SCAN+rVV10's values differed by a median 0.013 eV (1%). But three of those searches ended with another path or site, and had values up to fourfold, or 1.5 eV, apart.", "In 97 random steps of this kind, searched with one potential, a second search with twice the tries found a path more than 0.1 eV lower, or one with no barrier, in 16, where barriers averaged 0.9 eV. Three slower ones hadn't ended, and neither search can find a mechanism that wasn't among its routes.", "In our DFT code, a finer k-mesh moved barriers and reaction energies by under 0.01 eV on average (under 1%), and by 0.17 eV at most.", "Energies are electronic ones, extrapolated to no smearing, with no zero-point, thermal or entropy terms and no spin–orbit coupling. They hold for this slab and coverage, and the slab's size wasn't varied for this case."], "doubts": ["Some of these results are doubtful; see the notes after them."], "reacting_bonds": {"site_and_mechanism": "at an OH bonded to two In, with that group's own hydrogen, from a start that also touches an O atom bonded to three In", "bonds_to_form": ["H137–Cl140", "Zr139–O132"], "bonds_to_break": ["O132–H137"], "pairs_that_the_search_drew_together": ["Zr139–O126"], "bonds_free_to_break_or_stay": ["Zr139–Cl140"]}, "outcome": "One saddle was found on the path. The path's largest rise is from the adsorbed complex to the products apart.", "values": [{"quantity": "barrier", "definition": "The energy of the saddle less that of the adsorbed complex. The path itself starts 0.20 eV above the latter, and no barrier between those two was calculated.", "eV": null, "withheld_because": ["The HCl has already formed at this saddle, which is only that molecule's swing."]}, {"quantity": "saddle's energy from the gas", "definition": "The energy of the saddle less that of the reactants apart. It's negative where the saddle lies below the gas's level.", "eV": null, "withheld_because": ["The HCl has already formed at this saddle, which is only that molecule's swing."]}, {"quantity": "reverse barrier", "definition": "The energy of the saddle less that of the path's end.", "eV": null, "withheld_because": ["The HCl has already formed at this saddle, which is only that molecule's swing."]}, {"quantity": "largest rise", "definition": "Each method's own largest rise from one state to a later one, between the reactants and the products, among the states that it calculated. In r²SCAN+rVV10 it's from the adsorbed complex to the products apart.", "eV": {"r²SCAN+rVV10": 2.05, "HSE06-D3(BJ)": 2.0, "rev-vdW-DF2": 1.74, "RPBE": 1.12}, "agreement": "The slab's 3 methods with dispersion span 0.31 eV, or 15% of r²SCAN+rVV10's value.", "zero_point_term_to_add_eV": {"r²SCAN+rVV10": -0.13}}, {"quantity": "adsorption energy", "definition": "The energy of the adsorbed complex less that of the reactants apart. It's negative where the gas binds. The value includes a change of the surface's own, in which In76–O99 and In115–O130 parted. Places near the reacting sites were searched, and DFT also began from the lowest pose of a separate search over the whole face.", "eV": {"r²SCAN+rVV10": -2.96, "HSE06-D3(BJ)": -3.23, "rev-vdW-DF2": -2.41, "RPBE": -0.64}, "agreement": "The slab's 3 methods with dispersion agree on the sign, and span 0.82 eV, or 28% of r²SCAN+rVV10's value. RPBE, without dispersion, has the same sign as r²SCAN+rVV10.", "zero_point_term_to_add_eV": {"r²SCAN+rVV10": 0.03}}, {"quantity": "reaction energy", "definition": "The energy of the products apart less that of the reactants apart. It's negative where the step releases energy. The surface after was relaxed from this path's end, and may not be in its lowest form.", "eV": {"r²SCAN+rVV10": -0.91, "HSE06-D3(BJ)": -1.22, "rev-vdW-DF2": -0.67, "RPBE": 0.31}, "agreement": "The slab's 3 methods with dispersion agree on the sign, and span 0.55 eV, or 60% of r²SCAN+rVV10's value. RPBE, without dispersion, has the opposite sign to r²SCAN+rVV10.", "zero_point_term_to_add_eV": {"r²SCAN+rVV10": -0.1}}, {"quantity": "reaction energy to the lowest product found", "definition": "The same equation's energy, to the lowest product found, which DFT relaxed from a like state that this or another case had reached on the same face. This case's series take this value. Its route or site, before it relaxed: with a proton also moved between the face's own O atoms, which the equation doesn't show. In it O128 is bonded to Zr139, In105, In108 and In115; O130 is bonded to Zr139 and In115; H134 is bonded to O124; Zr139 is bonded to O130, O128, Cl142, Cl140 and Cl143.", "eV": {"r²SCAN+rVV10": -1.27, "HSE06-D3(BJ)": -1.57, "rev-vdW-DF2": -0.99, "RPBE": 0.04}, "agreement": "The slab's 3 methods with dispersion agree on the sign, and span 0.58 eV, or 46% of r²SCAN+rVV10's value. RPBE, without dispersion, has the opposite sign to r²SCAN+rVV10."}, {"quantity": "reaction energy before anything leaves", "definition": "The energy of the path's end less that of the reactants apart.", "eV": {"r²SCAN+rVV10": -1.43, "HSE06-D3(BJ)": -1.66, "rev-vdW-DF2": -1.09, "RPBE": 0.34}, "agreement": "The slab's 3 methods with dispersion agree on the sign, and span 0.57 eV, or 40% of r²SCAN+rVV10's value. RPBE, without dispersion, has the opposite sign to r²SCAN+rVV10.", "zero_point_term_to_add_eV": {"r²SCAN+rVV10": -0.06}}, {"quantity": "desorption energy of what leaves", "definition": "The energy of the products apart less that of the path's end. It includes the surface's relaxation afterwards, and no barrier to it was searched for.", "eV": {"r²SCAN+rVV10": 0.52, "HSE06-D3(BJ)": 0.44, "rev-vdW-DF2": 0.42, "RPBE": -0.03}, "agreement": "The slab's 3 methods with dispersion agree on the sign, and span 0.10 eV, or 19% of r²SCAN+rVV10's value.", "zero_point_term_to_add_eV": {"r²SCAN+rVV10": -0.03}}], "notes": ["No rate is given, since the barrier or the vibrations that were calculated don't support one.", "HSE06-D3(BJ)'s exact exchange is on VASP's coarser grid (PRECFOCK = Fast). "], "states": {"about": "All of these are r²SCAN+rVV10's, unless a key names another method. An atom's number is its place in the cell, and a bonded neighbour is any atom within about 1.3 times the sum of the covalent radii, which at a saddle can be a mere contact. Energies count from the surface before the step, with any arriving gas far away. An imaginary wavenumber is from DFT's curvature along a direction that the optimiser's model gave, so its size is roughly a lower limit. Stiff vibrations are the harmonic ones above 1300 cm⁻¹, of the atoms around the reacting bonds alone. A slab's gap and edges are those of the whole thin slab at its k-points, surface states and underside included, so they aren't the material's own. Where a molecule has no bound empty level, its LUMO is a state of its box. The dipole is the whole cell's, and is positive where its positive end is on top. Bader's charges are from VASP's smooth valence density, in basins that critic2 found, and in tests lay up to 0.23 e from those of our DFT code (about 6% of Si's, and 10% of H's). ", "in_order": [{"state": "the surface before the step", "is": "a minimum", "lengths_Å": {"O132–H137": 0.96}, "stiff_vibrations_per_cm": [3809], "bonded_neighbours_Å": {"O126": "In106 2.13, In113 2.14, In117 2.17", "O132": "H137 0.96, In117 2.25, In110 2.30", "H137": "O132 0.96"}, "bader_charges_e": {"O126": -1.24, "O132": -1.32, "H137": 0.62}, "gap_eV": {"r²SCAN+rVV10": 1.73, "HSE06-D3(BJ)": 2.7}, "band_edges_from_the_vacuum_eV": {"r²SCAN+rVV10": {"highest_filled": -5.77, "lowest_empty": -4.03}, "HSE06-D3(BJ)": {"highest_filled": -6.47, "lowest_empty": -3.77}}, "dipole_e_Å": -0.02}, {"state": "the arriving gas", "is": "a molecule of ZrCl₄", "lengths_Å": {"Zr139–Cl140": 2.32}, "bonded_neighbours_Å": {"Zr139": "Cl142 2.32, Cl141 2.32, Cl140 2.32, Cl143 2.32", "Cl140": "Zr139 2.32"}, "bader_charges_e": {"Zr139": 2.34, "Cl140": -0.58}, "homo_lumo_gap_eV": {"r²SCAN+rVV10": 5.3, "HSE06-D3(BJ)": 6.2}}, {"state": "the adsorbed complex", "is": "a minimum off the path, the lowest that was found with the gas whole, which may lie at another site", "energy_eV": -2.96, "lengths_Å": {"Zr139–Cl140": 2.51, "Zr139–O130": 2.03, "Zr139–O99": 2.12}, "stiff_vibrations_per_cm": [3814], "bonded_neighbours_Å": {"O99": "In104 2.12, In102 2.46, In109 2.52, Zr139 2.12", "O130": "H138 0.96, Zr139 2.03, In109 2.20", "Zr139": "O130 2.03, O99 2.12, Cl142 2.39, Cl143 2.48, Cl140 2.51, Cl141 2.59", "Cl140": "Zr139 2.51, In102 2.68"}, "bader_charges_e": {"O99": -1.31, "O130": -1.29, "Zr139": 2.54, "Cl140": -0.67, "sum over the atoms from the gas": -0.15}, "gap_eV": {"r²SCAN+rVV10": 1.68, "HSE06-D3(BJ)": 2.64}, "dipole_e_Å": -1.17, "other_bonds_since_the_reactants": "O99–Zr139, In102–Cl140, In104–Cl143, In115–Cl141 and O130–Zr139 formed, and In76–O99 and In115–O130 parted"}, {"state": "the path's start", "is": "a minimum", "energy_eV": -2.76, "lengths_Å": {"H137–Cl140": 3.02, "Zr139–O132": 2.16, "O132–H137": 0.96, "Zr139–O126": 2.15, "Zr139–Cl140": 2.39}, "other_bonds_since_the_reactants": "In113–Cl143 formed, and In110–O132 parted"}, {"state": "the saddle", "is": "a saddle", "energy_eV": -1.28, "lengths_Å": {"H137–Cl140": 1.29, "Zr139–O132": 1.91, "O132–H137": 2.53, "Zr139–O126": 2.06, "Zr139–Cl140": 2.9}, "angles_deg": {"O132–H137–Cl140": 110, "Zr139–Cl140–H137": 79, "H137–O132–Zr139": 81, "Cl140–Zr139–O132": 81}, "stiff_vibrations_per_cm": [2862], "bonded_neighbours_Å": {"O126": "Zr139 2.06, In106 2.16, In113 2.25, In117 2.43", "O132": "Zr139 1.91, In117 2.09", "H137": "Cl140 1.29", "Zr139": "O132 1.91, O126 2.06, Cl143 2.47, Cl141 2.50, Cl142 2.59, Cl140 2.90", "Cl140": "H137 1.29, Zr139 2.90"}, "bader_charges_e": {"O126": -1.29, "O132": -1.21, "H137": 0.35, "Zr139": 2.46, "Cl140": -0.31}, "gap_eV": {"r²SCAN+rVV10": 1.66, "HSE06-D3(BJ)": 2.54}, "dipole_e_Å": -1.04, "other_bonds_since_the_reactants": "In113–Cl143 formed, and In110–O132 parted"}, {"state": "the path's end", "is": "a minimum", "energy_eV": -1.43, "lengths_Å": {"H137–Cl140": 1.35, "Zr139–O132": 1.88, "O132–H137": 3.41, "Zr139–O126": 2.09, "Zr139–Cl140": 2.79}, "stiff_vibrations_per_cm": [2148], "bonded_neighbours_Å": {"O126": "Zr139 2.09, In106 2.16, In113 2.23, In117 2.43", "O132": "Zr139 1.88, In117 2.09", "H137": "Cl140 1.35", "Zr139": "O132 1.88, O126 2.09, Cl143 2.45, Cl141 2.52, Cl142 2.69, Cl140 2.79", "Cl140": "H137 1.35, Zr139 2.79"}, "bader_charges_e": {"O126": -1.3, "O132": -1.18, "H137": 0.4, "Zr139": 2.46, "Cl140": -0.42}, "gap_eV": {"r²SCAN+rVV10": 1.7, "HSE06-D3(BJ)": 2.64}, "dipole_e_Å": -1.11, "other_bonds_since_the_reactants": "In113–Cl143 formed, and In110–O132 parted"}, {"state": "the surface after the step", "is": "a minimum", "lengths_Å": {"Zr139–O132": 1.89, "Zr139–O126": 2.1}, "bonded_neighbours_Å": {"O126": "Zr139 2.10, In106 2.16, In113 2.20, In117 2.44", "O132": "Zr139 1.89, In117 2.08", "Zr139": "O132 1.89, O126 2.10, Cl143 2.40, Cl142 2.49, Cl141 2.55"}, "bader_charges_e": {"O126": -1.29, "O132": -1.18, "Zr139": 2.44}, "gap_eV": {"r²SCAN+rVV10": 1.59, "HSE06-D3(BJ)": 2.48}, "band_edges_from_the_vacuum_eV": {"r²SCAN+rVV10": {"highest_filled": -6.95, "lowest_empty": -5.36}, "HSE06-D3(BJ)": {"highest_filled": -7.59, "lowest_empty": -5.11}}, "dipole_e_Å": -1.37, "other_bonds_since_the_reactants": "In110–O132 parted"}, {"state": "the leaving gas", "is": "a molecule of HCl", "lengths_Å": {"H137–Cl140": 1.28}, "stiff_vibrations_per_cm": [2971], "bonded_neighbours_Å": {"H137": "Cl140 1.28", "Cl140": "H137 1.28"}, "bader_charges_e": {"H137": 0.29, "Cl140": -0.29}, "homo_lumo_gap_eV": {"r²SCAN+rVV10": 7.79, "HSE06-D3(BJ)": 8.31}}]}, "structures": {"about": "Positions in Å of the reacting groups and the atoms that hold them, with the vacuum along +z. The slab is periodic in its plane, so two bonded atoms may be printed a cell apart. The minima and saddles are r²SCAN+rVV10's.", "the path's start": "In106 3.46 -0.12 14.15; In113 5.28 3.24 14.62; In117 1.77 2.86 14.45; O126 3.60 1.75 15.27; O132 2.10 3.50 16.50; H137 1.46 3.92 17.08; Zr139 3.33 1.97 17.40; Cl140 2.99 3.01 19.52; Cl141 4.42 -0.14 17.79; Cl142 1.12 0.72 17.78; Cl143 5.39 3.38 17.24", "the saddle": "In106 3.47 -0.15 14.13; In113 5.30 3.24 14.60; In117 1.75 2.90 14.45; O126 3.74 1.72 15.17; O132 2.10 3.40 16.45; H137 1.59 3.71 18.91; Zr139 3.25 2.05 17.15; Cl140 2.64 3.45 19.62; Cl141 4.18 -0.21 17.67; Cl142 1.06 0.89 17.90; Cl143 5.32 3.37 17.40", "the path's end": "In106 3.48 -0.15 14.15; In113 5.30 3.23 14.60; In117 1.76 2.89 14.43; O126 3.76 1.72 15.17; O132 2.09 3.37 16.44; H137 1.87 1.91 19.51; Zr139 3.22 2.05 17.16; Cl140 2.97 2.60 19.89; Cl141 3.88 -0.36 17.52; Cl142 0.91 1.01 18.06; Cl143 5.30 3.33 17.43"}, "notes_on_the_results": {"doubts": ["At the saddle none of the step's own bonds is clearly forming or breaking: each is either well beyond a bond's length or little changed by the unstable mode, in which H137 moves most. So it's either a very loose saddle or that of another motion on the way, such as a group's turning. Values that rest on it are this path's, and a better path may lie lower."]}, "run_times": ["search for the step's paths with the learned potential PET-MAD and D3(BJ) (143 atoms): 11,213 s on 16 vCPUs (AMD EPYC).", "first guesses at the step's saddles with the learned potential PET-MAD and D3(BJ) (143 atoms): 567 s on 16 vCPUs (AMD EPYC).", "searches for saddles and their ends with a learned potential, and not DFT, 3 runs (143 atoms): 26 to 301 s each on one shared H100.", "turning groups about their bonds, with no energies: 3 s on 4 vCPUs (AMD EPYC).", "relaxations with a learned potential, and not DFT, 2 runs (141 to 143 atoms): 40 to 45 s each on one shared H100.", "checks of the proposed structures with the learned potential PET-MAD and D3(BJ), 2 runs (143 atoms): 45 to 611 s each on 8 vCPUs (AMD EPYC, Intel Xeon).", "r²SCAN+rVV10 relaxation in VASP, with the learned potential PET-MAD choosing the steps, 10 runs (138 to 143 atoms): 969 to 5,082 s each on 32 vCPUs (AMD EPYC, Intel Xeon).", "r²SCAN+rVV10 single point in VASP, after a rough start in RPBE, 13 runs (138 to 143 atoms): 530 to 1,455 s each on 32 vCPUs (AMD EPYC, Intel Xeon).", "r²SCAN+rVV10 relaxation of a molecule in VASP, with the learned potential PET-MAD choosing the steps, 2 runs (2 to 5 atoms): 72 to 318 s each on 8 vCPUs (AMD EPYC, Intel Xeon).", "r²SCAN+rVV10 single point of a molecule in VASP, after a rough start in RPBE, 2 runs (2 to 5 atoms): 97 to 165 s each on 8 vCPUs (AMD EPYC).", "r²SCAN+rVV10 search for saddles and their ends in VASP, with the learned potential PET-MAD choosing the steps, 3 runs (143 atoms): 6,783 to 86,449 s each on 32 vCPUs (AMD EPYC, Intel Xeon).", "search for the lowest product with the learned potential PET-MAD and D3(BJ) (143 atoms): 722 s on 16 vCPUs (AMD EPYC).", "relaxations with the learned potential PET-MAD and D3(BJ) (141 atoms): 286 s on 16 vCPUs (AMD EPYC).", "rev-vdW-DF2 single point in VASP, after a rough start in RPBE, 6 runs (138 to 143 atoms): 510 to 731 s each on 16 vCPUs (AMD EPYC, Intel Xeon).", "RPBE single point in VASP, after a rough start in RPBE, 6 runs (138 to 143 atoms): 376 to 612 s each on 16 vCPUs (AMD EPYC, Intel Xeon).", "HSE06-D3(BJ) single point in VASP, after a rough start in RPBE, 6 runs (138 to 143 atoms): 1,507 to 3,644 s each on 32 vCPUs (AMD EPYC, Intel Xeon).", "rev-vdW-DF2 single point of a molecule in VASP, after a rough start in RPBE, 2 runs (2 to 5 atoms): 30 to 103 s each on 8 vCPUs (AMD EPYC).", "RPBE single point of a molecule in VASP, after a rough start in RPBE, 2 runs (2 to 5 atoms): 17 to 34 s each on 8 vCPUs (AMD EPYC).", "HSE06-D3(BJ) single point of a molecule in VASP, after a rough start in RPBE, 2 runs (2 to 5 atoms): 24 to 48 s each on 8 vCPUs (AMD EPYC).", "r²SCAN+rVV10 force constants by finite differences in VASP, 5 runs (138 to 143 atoms): 7,152 to 22,630 s each on 32 vCPUs (AMD EPYC, Intel Xeon).", "r²SCAN+rVV10 force constants by finite differences in VASP, 2 runs (2 to 5 atoms): 212 to 1,954 s each on 8 vCPUs (AMD EPYC)."]}